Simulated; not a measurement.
{"formula": "Ta4C3N", "space_group": "Pm-3m", "property": "core-level shift in X-ray photoemission", "of": {"line": "N 1s", "reference": "TiN, in space group 225"}, "method": {"name": "r²SCAN without spin–orbit coupling, with a core electron lifted to the Fermi level on one atom in a supercell of 32 atoms, and the valence electrons relaxed (ΔSCF). Our own script subtracts the reference crystal's result", "program": "VASP 6.6.1", "known_error": "In our tests on 43 lines of metals it missed the measured shifts by 0.3 eV on average, and Pd's and Pt's in intermetallics were about 0.6 too high."}, "notes": ["A positive shift is a higher binding energy than the reference's. The initial-state part is from the level's depth in the ground state, and the screening part is positive where the hole is screened less well than in the reference. Satellites, vibrations and surfaces are left out.", "The level's depth is from the crystal's own cell, and the screening part from two runs of the supercell with the same settings, with the hole and without. There the hole's atom is a species of its own, and the others may have softer PAW files.", "The reference was calculated at its measured structure."], "values": {"binding_energy_from_the_fermi_level_eV": 398.06, "binding_energy_shift_eV": 0.89, "initial_state_part_eV": 0.97, "screening_part_eV": -0.08, "counted_from": "the Fermi level", "reference_counted_from": "the Fermi level"}, "structure": {"cell": {"a": 4.445}, "sites": [["Ta", "1a", 0, 0, 0], ["Ta", "3c", 0, 0.5, 0.5], ["C", "3d", 0.5, 0, 0], ["N", "1b", 0.5, 0.5, 0.5]], "relaxed_in": "r²SCAN", "starting_structure": "an ordered model of a disordered alloy, made by putting other elements into a structure from the Materials Project or the Crystallography Open Database and relaxing it with the learned potential PET-OMat"}, "ground_state": {"method": "r²SCAN", "program": "our DFT code", "energy_above_hull_meV_per_atom": 81, "magnetic_order": "none"}, "run_times": {"this_property": ["VASP, r²SCAN ground state with its core levels, 2 runs: 34 s (8 atoms, 11×11×11 k-mesh) and 46 s (2 atoms, 22×22×22 k-mesh) on 16 vCPUs (AMD EPYC).", "VASP, r²SCAN ΔSCF core-level binding energy from a ground state and a core-hole run, 2 runs (4×4×4 k-mesh): 4.5 min (32 atoms) and 6.1 min (54 atoms) on 16 vCPUs (AMD EPYC).", "Together these used 3.2 vCPU-hours.", "Its runs, timed or not, include those on its reference."]}}